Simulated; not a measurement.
{"formula": "ZnZrN2", "space_group": "P3m1", "property": "vacancy", "of": {"defect": "Zr vacancy", "charge": 0}, "method": {"name": "r²SCAN supercell, relaxed in a fixed cell", "program": "dft", "known_error": "In 25 pure metals the vacancy's energy was 0.3 eV from the measured one on average and up to 1.1 eV off, and five vacancies other than O's in compounds with a gap were 0.2 to 1.1 eV too low; no alloy or metallic compound was checked, and of magnetic compounds only two oxides, whose O vacancies were 0.3 and 0.9 eV too high."}, "notes": ["It is in a supercell of 64 atoms that repeats every 10.2 Å.", "In the compound the chemical potential of Zr is at most its element's, and wherever it is lower, the vacancy costs less by as much.", "Only the neutral defect was calculated, though in a crystal with a gap a charged one may cost less.", "The remaining notes are on the crystal's structure and ground state.", "The gap in r²SCAN is typically 20 to 30% too narrow, by our tests."], "caution": "Some of these results are doubtful; see the notes after them.", "structure": {"cell": {"a": 3.279, "c": 5.274}, "sites": [["Zn", "1a", 0, 0, 0], ["Zr", "1b", "1/3", "2/3", 0.4479], ["N", "1a", 0, 0, 0.6332], ["N", "1c", "2/3", "1/3", 0.1898]], "relaxed_in": "r²SCAN", "starting_structure": "a calculated one from the Materials Project"}, "values": {"formation_energy_with_its_atom_put_in_its_element_eV": 10.03, "element_as": "ω-Zr (space group P6/mmm, lower in r²SCAN than its usual form)", "change_of_net_moment_muB": 0.0}, "ground_state": {"method": "r²SCAN", "program": "dft", "energy_above_hull_meV_per_atom": 0, "magnetic_order": "none"}, "notes_on_the_results": {"notes": ["With no atom moved, it would take 13.28 eV in a run without spin, and perhaps far less with spin. In the unrelaxed cell, electrons or holes crowd the bands, for which our own rough estimate has taken 0.19 eV off. Without such corrections, relaxing gains 3.44 eV.", "Relaxing moves the nearest atoms: 6 N by between 0.36 Å inwards and 0.21 Å outwards. That counts only the distance from the site, and the whole move is up to 1.07 Å. The distances that shorten by 0.4 Å or more, to under 3.6 Å, are 1 N–N from 3.28 to 1.24 Å, 2 N–Zr from 3.91 to 3.14 Å, 2 N–Zn from 3.81 to 2.83 Å, 2 N–Zn from 3.81 to 3.26 Å, 2 N–N from 3.28 to 2.76 Å and 2 N–N from 3.49 to 2.98 Å.", "The crystal's gap in r²SCAN is 2.48 eV, and the vacancy leaves 2.0 electrons in it, about 0.6 eV above the valence band, and 2.0 empty states in it, about 1.4 eV above the valence band.", "A learned potential (PET-OMat) gave DFT its first guess. It also pushed the atoms around this vacancy to look for other minima, and the lowest that it reached in that way led DFT to the form that counts. Such a search can miss a still lower one. Seven further starting structures for DFT had a new bond or two between the vacancy's anions, or one anion moved into the empty site. Those gave no clearly lower form. Also relaxed: the same site from a starting structure with bonded anions, 0.51 eV higher (its largest move is N's 1.66 Å, its shortest new contact is N–N at 1.27 Å and its highest filled level lies about 0.5 eV above the valence band); the same site from a starting structure with an anion in the empty site, 0.68 eV higher (its largest move is N's 1.75 Å, its shortest new contact is N–N at 1.45 Å and its highest filled level lies about 0.9 eV above the valence band); the same site from a starting structure with an anion in the empty site, 0.72 eV higher (its largest move is N's 1.90 Å, its shortest new contact is N–N at 1.47 Å and its highest filled level lies about 0.9 eV above the valence band); the same site from the undistorted crystal, 0.97 eV higher; the same site from a starting structure with bonded anions, 1.39 eV higher; the same site from a starting structure with bonded anions, 4.21 eV higher; the same site from a starting structure with bonded anions, 4.48 eV higher."]}, "run_times": {"this_property": ["The learned potential PET-OMat, relaxations of a supercell with a vacancy (63 atoms, 1 defect position): 47 s on 16 vCPUs (AMD EPYC).", "r²SCAN relaxation in a fixed cell, 13 runs (2×2×2 k-mesh): from 20 s (63 atoms, 6 steps) to 66 s (63 atoms, 17 steps) on 16 vCPUs, summing to 10 min.", "r²SCAN single point, 21 runs (63 atoms): from 13 s to 50 s (both of those: 2×2×2 k-mesh, spin-polarised) on 16 vCPUs, summing to 9.2 min.", "r²SCAN single point (63 atoms, 2×2×2 k-mesh): 35 s on 4 vCPUs (AMD EPYC).", "r²SCAN single point, 2 runs (4 atoms): 3 s (128 k-points) and 4 s (432 k-points) on 4 vCPUs (AMD EPYC).", "Together these used 5.5 vCPU-hours.", "Its runs, timed or not, include those on the perfect crystal, but not any shared ones behind its element's energy."]}}